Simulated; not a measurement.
{"formula": "Ag2(HF)2(HF2)F2", "space_group": "C2/c", "property": "a calculation that gave no result", "of": {"calculation": "magnetocrystalline anisotropy", "settings": {"functional": "r2SCAN", "self-consistent": false}}, "method": {"name": "magnetocrystalline anisotropy, for the crystal as relaxed in r²SCAN", "program": "dft"}, "notes": ["The remaining notes are on the crystal's structure and ground state.", "r²SCAN can choose the wrong magnetic order, or give one to a crystal that really has none."], "caution": "The crystal's structure or ground state is in some doubt; see the notes after the results.", "structure": {"cell": {"a": 10.46, "b": 6.707, "c": 10.281, "beta": 116.65}, "sites": [["Ag", "8f", 0.0685, 0.245, 0.0061], ["H", "4e", 0, 0.5003, 0.25], ["H", "8f", 0.168, 0.0738, 0.7646], ["F", "8f", -0.0157, 0.5016, 0.3523], ["F", "8f", 0.109, 0.0362, 0.628], ["F", "8f", 0.2095, 0.11, 0.8735]], "relaxed_in": "r²SCAN", "starting_structure": "a calculated one from the Alexandria database"}, "ground_state": {"method": "r²SCAN", "program": "dft", "energy_above_hull_meV_per_atom": 43, "magnetic_order": "ferromagnetic", "kind_of_order_is_decided_in_this_method": false}, "notes_on_the_results": {"notes": ["The anisotropy is not settled, since second variation couldn't be solved, and self-consistent runs alone aren't made for an order of so low a symmetry. The finest k-mesh has 63 points, with a smearing of 0.05 eV.", "The remaining notes are on the crystal's structure and ground state.", "The magnetic order is undecided, since the lowest states are too close to rank with confidence.", "Without a U, the gap in r²SCAN of a compound with moments on an open d shell can be several times too narrow."]}, "run_times": {"this_calculation": ["r²SCAN single point with force-theorem magnetic anisotropy, stopped by an error (22 atoms, 63 k-points, spin-polarised): 38 s on 16 vCPUs (AMD EPYC).", "r²SCAN single point (22 atoms, 63 k-points, spin-polarised): 10 s on 16 vCPUs (AMD EPYC).", "pymatgen, Ewald sums of magnetic dipoles: 2 s on 4 vCPUs (AMD EPYC).", "Together these used 13 vCPU-minutes."]}}